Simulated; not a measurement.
{"formula": "Cu2InGeTe4", "space_group": "I-42m", "property": "relaxed structure and formation energy", "method": {"name": "r²SCAN+rVV10", "program": "dft"}, "notes": ["A learned potential took the relaxation's first steps, and DFT finished it. No distortion of lower symmetry was looked for, except any that an order of spins or orbitals brings, so the crystal may be unstable against one.", "The values with spin–orbit coupling rest on a further run, with no atom moved. All the others leave it out.", "The hull is built from a list of measured and predicted phases of these elements, in the same method. Most of those were relaxed by a learned potential and then loosely by DFT, which in a few left the potential's cell as it was.", "In our tests the cohesive energies of 22 transition metals missed by 0.4 eV per atom on average, and a compound carries its elements' errors in proportion.", "The states at the Fermi level are averaged over about 0.1 eV.", "The formation energy is relative to fcc Cu, fcc In, diamond Ge and trigonal Te.", "Our list of phases has no other structure of this formula, so none was compared."], "values": {"formation_energy_eV_per_atom": -0.142, "energy_above_hull_meV_per_atom": 75, "cohesive_energy_eV_per_atom": 3.27, "band_gap_eV": 0.0, "states_at_fermi_level_per_eV_per_atom": 0.48, "unenhanced_sommerfeld_coefficient_mJ_per_K2_per_mol_of_atoms": 1.12, "density_g_per_cm3": 5.84, "volume_Å3_per_atom": 29.33, "magnetic_order": "none", "formation_energy_with_spin_orbit_eV_per_atom": -0.136, "band_gap_with_spin_orbit_eV": 0.0, "states_at_fermi_level_with_spin_orbit_per_eV_per_atom": 0.49, "dimensions_of_bonding": 3, "is_polar": false, "nearest_neighbours_Å": {"Cu–Te": 2.56, "Ge–Te": 2.76, "In–Te": 2.81}, "neighbours": {"Cu": "4 Te at 2.56 Å [CuTe₄ tetrahedron, angles 106 to 117°]", "In": "4 Te at 2.81 Å [InTe₄ tetrahedron, angles 104 to 112°]", "Ge": "4 Te at 2.76 Å [GeTe₄ tetrahedron, angles 102 to 113°]", "Te": "2 Cu at 2.56 Å, 1 Ge at 2.76 Å and 1 In at 2.81 Å"}, "lowest_mixture_of_other_formulas": [{"formula": "CuInTe2", "space_group": "I-42d", "share_of_atoms": 0.5, "formation_energy_eV_per_atom": -0.333, "structure_is_from": "the Materials Project"}, {"formula": "Cu3GeTe4", "space_group": "I-42m", "share_of_atoms": 0.333, "formation_energy_eV_per_atom": -0.117, "structure_is_by_analogy": true}, {"formula": "GeTe", "space_group": "R-3m", "share_of_atoms": 0.167, "formation_energy_eV_per_atom": -0.069, "structure_is_from": "Alexandria"}], "energy_above_that_mixture_meV_per_atom": 75}, "structure": {"cell": {"a": 6.18, "c": 12.287}, "sites": [["Cu", "4d", 0, 0.5, 0.25], ["In", "2a", 0, 0, 0], ["Ge", "2b", 0, 0, 0.5], ["Te", "8i", 0.2463, 0.2463, 0.3592]], "relaxed_in": "r²SCAN+rVV10", "before_relaxation": {"source": "a calculated one from the Alexandria database", "space_group": "I-42m", "cell": {"a": 6.286, "c": 12.435}, "sites": [["Cu", "4d", 0, 0.5, 0.25], ["In", "2a", 0, 0, 0], ["Ge", "2b", 0, 0, 0.5], ["Te", "8i", 0.2459, 0.2459, 0.3587]]}}, "notes_on_the_results": {"notes": ["Through its 4 Te, Cu shares corners with 4 Cu (Cu–Te–Cu 117°), 4 In and 4 Ge. Through its 4 Te, In shares corners with 8 Cu and 4 Ge. Through its 4 Te, Ge shares corners with 8 Cu and 4 In.", "No lower state came from starting with parallel spins."], "on_the_method": {"known_error": "On compounds with a large volume per atom in our tests, it missed measured formation enthalpies by 0.06 eV per atom and volumes by 1.7% on average. Its competing phases and elements may have used any of our builds. Put on one zero, their energies agreed within 0.13 meV per atom in nine of ten, but about one magnetic run in fifty ended in another state."}}, "run_times": {"relaxation_and_ground_state": ["The learned potential PET-MAD, first guess at the structure, which DFT may not use (8 atoms): 14 s on 4 vCPUs (AMD EPYC).", "r²SCAN+rVV10 single point, 5 runs (8 atoms): from 13 s (147 k-points, light settings) to 26 s (392 k-points) on 4 vCPUs (AMD EPYC), summing to 96 s.", "r²SCAN+rVV10 relaxation (8 atoms, 144 k-points, 4 steps): 10 s on 16 vCPUs (AMD EPYC).", "r²SCAN+rVV10 single point with band energies (8 atoms, 200 k-points, bands at 100 k-points): 13 s on 16 vCPUs (AMD EPYC).", "r²SCAN+rVV10 single point with density of states (8 atoms, 75 k-points, 600-point k-mesh for the density of states): 26 s on 4 vCPUs (AMD EPYC).", "r²SCAN+rVV10+SOC single point with density of states (8 atoms, 75 k-points, 600-point k-mesh for the density of states): 21 s on 16 vCPUs (AMD EPYC).", "Together these used 21 vCPU-minutes."]}}